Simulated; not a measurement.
{"formula": "La3Ga3Si", "space_group": "Imm2", "property": "relaxed structure and formation energy", "method": {"name": "r²SCAN", "program": "dft", "known_error": "On alloys and other crystals with few anions or none in our tests, it missed measured formation enthalpies by 0.05 eV per atom and volumes by 1.5% on average. Its competing phases and elements may have used any of our builds. Put on one zero, their energies agreed within 0.13 meV per atom in nine of ten, but about one magnetic run in fifty ended in another state."}, "notes": ["A learned potential took the relaxation's first steps, and DFT finished it. No distortion of lower symmetry was looked for, except any that an order of spins or orbitals brings, so the crystal may be unstable against one.", "The hull is built from a list of measured and predicted phases of these elements, in the same method. Most of those were relaxed by a learned potential and then loosely by DFT, which in a few left the potential's cell as it was.", "The states at the Fermi level are averaged over about 0.1 eV.", "A label such as La1 counts that element's sites, in the structure's order.", "The formation energy is relative to double hcp La, α-Ga and diamond Si.", "Our list of phases has no other structure of this formula, so none was compared."], "caution": "Some of these results are doubtful; see the notes after them.", "values": {"formation_energy_eV_per_atom": -0.774, "energy_above_hull_meV_per_atom": 25, "cohesive_energy_eV_per_atom": 4.34, "band_gap_eV": 0.0, "states_at_fermi_level_per_eV_per_atom": 0.63, "unenhanced_sommerfeld_coefficient_mJ_per_K2_per_mol_of_atoms": 1.48, "density_g_per_cm3": 6.01, "volume_Å3_per_atom": 25.79, "magnetic_order": "ferromagnetic", "kind_of_order_is_decided_in_this_method": false, "net_moment_μB_per_formula_unit": 1.05, "dimensions_of_bonding": 3, "is_polar": true, "nearest_neighbours_Å": {"Ga–Si": 2.44, "Ga–Ga": 2.51, "La–Ga": 3.21, "La–Si": 3.21}, "neighbours": {"La1": "5 Ga (4 at 3.21 and 1 at 3.41 Å), 2 Si at 3.21 Å and 6 La (4 at 3.96 and 2 at 4.04 Å)", "La2": "7 Ga (4 at 3.22, 2 at 3.23 and 1 at 3.37 Å) and 4 La at 3.96 Å", "La3": "4 Si at 3.30 Å, 8 Ga (4 at 3.34, 2 at 3.42 and 2 at 3.49 Å) and 6 La (2 at 4.04, 2 at 4.15 and 2 at 4.20 Å)", "Ga1": "2 Si at 2.52 Å (112° apart) and 7 La (4 at 3.21, 1 at 3.37 and 2 at 3.42 Å)", "Ga2": "2 Ga at 2.51 Å (113° apart) and 7 La (4 at 3.22, 1 at 3.41 and 2 at 3.49 Å)", "Ga3": "1 Si at 2.44 Å, 2 Ga at 2.51 Å and 6 La (2 at 3.23 and 4 at 3.34 Å)", "Si": "3 Ga (1 at 2.44 and 2 at 2.52 Å) and 6 La (2 at 3.21 and 4 at 3.30 Å)"}, "lowest_mixture_of_other_formulas": [{"formula": "La2GaSi", "space_group": "P2_1/m", "share_of_atoms": 0.571, "formation_energy_eV_per_atom": -0.782, "structure_is_from": "Alexandria"}, {"formula": "LaGa2", "space_group": "P6/mmm", "share_of_atoms": 0.429, "formation_energy_eV_per_atom": -0.819, "structure_is_from": "the Materials Project"}], "energy_above_that_mixture_meV_per_atom": 25}, "structure": {"cell": {"a": 4.197, "b": 4.519, "c": 19.041}, "sites": [["La", "2a", 0, 0, 0], ["La", "2a", 0, 0, 0.3694], ["La", "2b", 0, 0.5, 0.6813], ["Ga", "2a", 0, 0, 0.5462], ["Ga", "2a", 0, 0, 0.8207], ["Ga", "2b", 0, 0.5, 0.248], ["Si", "2b", 0, 0.5, 0.1199]], "relaxed_in": "r²SCAN", "before_relaxation": {"source": "a calculated one from the Alexandria database", "space_group": "Imm2", "cell": {"a": 4.206, "b": 4.492, "c": 19.076}, "sites": [["La", "2a", 0, 0, 0], ["La", "2a", 0, 0, 0.3669], ["La", "2b", 0, 0.5, 0.6797], ["Ga", "2a", 0, 0, 0.5436], ["Ga", "2a", 0, 0, 0.8216], ["Ga", "2b", 0, 0.5, 0.2471], ["Si", "2b", 0, 0.5, 0.1181]]}}, "notes_on_the_results": {"notes": ["The relaxed crystal is itself among the listed phases, one from Alexandria.", "The magnetic order is undecided, since a rougher run with opposed spins, which are slight within the atomic spheres, ended near or below parallel spins and wasn't followed up. DFT often gives a metal weak moments that the real one lacks, so this one's may not be real."]}, "run_times": {"relaxation_and_ground_state": ["The learned potential PET-MAD, first guess at the structure, which DFT may not use (7 atoms): 11 s on 4 vCPUs (Intel Xeon).", "r²SCAN single point, 7 runs (7 atoms): from 14 s (240 k-points, light settings) to 61 s (240 k-points, spin-polarised, light settings) on 4 vCPUs (AMD EPYC), summing to 4.8 min.", "r²SCAN single point, 10 runs (spin-polarised): from 14 s (14 atoms, 100 k-points, light settings) to 87 s (28 atoms, 60 k-points, light settings) on 16 vCPUs (AMD EPYC), summing to 5.2 min.", "r²SCAN relaxation, 2 runs (7 atoms, 200 k-points): 17 s (5 steps) and 42 s (spin-polarised, 7 steps) on 16 vCPUs (AMD EPYC).", "r²SCAN single point with band energies (7 atoms, 512 k-points, bands at 239 k-points, spin-polarised): 50 s on 16 vCPUs (AMD EPYC).", "Together these used 2.2 vCPU-hours."]}}